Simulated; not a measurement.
{"material": "TiIr on GaN(000-1)", "family": "contacts to nitride semiconductors", "design": {"semiconductor": "GaN", "face": "(000-1)", "contact": "TiIr"}, "name": "TiIr on GaN(000-1)", "semiconductor": "GaN", "semiconductor_face": "(000-1)", "contact": "TiIr", "contact_structure": "relaxed from COD 1523519", "contact_space_group": "P4/mmm", "spin": "none, so any magnetic order is left out", "terminating_element": null, "segregated_element": null, "method": "Periodic cells of alternating semiconductor and contact, each with two interfaces and its own orientation of the contact, which takes the strain. The learned potential PET-MAD chose each cell's endings and arrangement. Our DFT code then relaxed all but the semiconductor's middle in r²SCAN (PAW, 480 eV). A barrier joins r²SCAN's Fermi level to the bulk's HSE06 band edges through the electrostatic potential in that middle, with spin–orbit coupling in the valence edge. It is the named face's, and the interface energy is the mean of that face's and the opposite one's. The interface energy is against the bulk semiconductor and the strained contact, whose strain energy is the learned potential's, at the chemical potentials given, which are in the middle of any range that is left free, and against the pure element for any added atoms. That with no reservoir has each cell at the potentials that favour it least, of those that the two crystals allow. A relaxation has settled once its forces are under 0.12 eV/Å and the next step promises under 0.03 eV, or once they are under 0.35 eV/Å and two steps have gained under 0.03 eV.", "check_against_measurements": {"summary": "This method failed its comparison with measurements on such contacts. Against published electron barriers of 13 contacts on GaN and AlN, it was 1.16 eV off (root mean square), though studies of n-type and p-type layers differ by more than that among themselves. Within one study, the difference between two contacts was 1.00 eV off, which is worse than the 0.42 eV of predicting none. AlGaN₂, BN, most compounds and interface energies are unchecked. That comparison came before the search was made to favour stoichiometric faces, and a rerun of most of its cases was still worse than predicting none. The calculated gaps of GaN and AlN are 3.15 and 5.61 eV, against a measured 3.43 (Liu et al., MRS Proceedings) and 6.02 (Physical Review B 82, 075208, 2010). So these values are this method's, and aren't known to be a real contact's.", "properties": {}}, "notes": ["on this polar face the barrier is rough, as the potential's slope in the semiconductor's middle is followed in a straight line to the face", "every interface is clean and at 0 K; the search lets the outer 3 to 4 Å of each crystal mix, which for a reactive metal can take up most or all of the contact, as that may be only 11 Å thick", "the search is short and can miss the lowest arrangement, and the barriers have no image lowering or band bending", "the k-mesh is shifted to leave out the zone's centre, so states at a band's very edge aren't sampled; a negative barrier means that the Fermi level lies in the band, and its size is rough", "VASP supplied the band edges' small steps from the k-mesh to the true extrema, and the spin–orbit shift", "in choosing the cells, any more or less N than a stoichiometric face has was priced at whichever end of the semiconductor's range of chemical potentials favours it least", "the search could add or remove outer atoms, so the element that meets the contact needn't be the one that usually ends this face"], "caution": "Some of these results are doubtful; see the notes after them.", "electron_barrier_eV": 0.55, "hole_barrier_eV": 2.6, "hse06_band_gap_eV": 3.15, "interface_energy_J_per_m2": 0.09, "interface_energy_with_no_reservoir_J_per_m2": 1.64, "values_are": "means over the cells", "cells_without_a_result": 0, "barrier_standard_error_eV": 0.45, "barrier_standard_error_is": "from these cells' scatter", "chemical_potentials_against_the_elements_eV": {"Ga": -0.65, "N": -0.65, "Ti": -0.94, "Ir": -0.94}, "cells": [{"contact_face": "(001)", "contact_strains_percent": [-4.6, -5.6], "area_angstrom2": 61.6, "formula": "Ga56Ir32N63Ti39", "electron_barrier_eV": 0.1, "hole_barrier_eV": 3.06, "interface_energy_J_per_m2": -0.11, "rough_electron_barrier_at_the_opposite_face_eV": 1.36, "k_mesh": [6, 2, 1], "largest_force_eV_per_angstrom": 0.124, "relaxation_settled": true, "thickest_mixed_layer_angstrom": 0.2, "contact_atoms": 71, "contact_atoms_over_3.6_angstrom_from_the_semiconductors": 48, "structure_from_the_learned_potential": {"lattice_angstrom": [[4.783, 2.761, 0.0], [-7.971, 8.284, 0.0], [2.125, -1.02, 38.195]], "species": ["Ir", "Ir", "Ir", "Ir", "Ir", "Ir", "Ir", "Ir", "Ti", "Ti", "Ti", "Ti", "Ti", "Ti", "N", "Ti", "N", "N", "N", "Ti", "N", "N", "N", "N", "Ga", "N", "Ga", "Ga", "N", "Ga", "Ga", "N", "N", "N", "Ga", "N", "Ga", "Ga", "Ga", "Ga", "Ga", "Ga", "Ga", "Ga", "N", "N", "N", "N", "N", "N", "N", "Ga", "Ga", "Ga", "Ga", "Ga", "Ga", "Ga", "N", "N", "N", "N", "N", "N", "N", "Ga", "Ga", "Ga", "Ga", "Ga", "Ga", "Ga", "N", "N", "N", "N", "N", "N", "N", "Ga", "Ga", "Ga", "Ga", "Ga", "Ga", "Ga", "N", "N", "N", "N", "N", "N", "N", "Ga", "Ga", "Ga", "Ga", "Ga", "Ga", "Ga", "N", "N", "N", "N", "N", "N", "N", "Ga", "Ga", "Ga", "Ga", "Ga", "Ga", "Ga", "N", "N", "N", "N", "N", "N", "N", "Ga", "Ga", "Ga", "Ga", "Ga", "Ga", "Ga", "N", "N", "N", "N", "N", "N", "N", "Ti", "Ti", "Ti", "Ti", "Ti", "Ti", "Ti", "Ir", "Ir", "Ir", "Ir", "Ir", "Ir", "Ir", "Ir", "Ti", "Ti", "Ti", "Ti", "Ti", "Ti", "Ti", "Ti", "Ir", "Ir", "Ir", "Ir", "Ir", "Ir", "Ir", "Ir", "Ti", "Ti", "Ti", "Ti", "Ti", "Ti", "Ti", "Ti", "Ir", "Ir", "Ir", "Ir", "Ir", "Ir", "Ir", "Ir", "Ti", "Ti", "Ti", "Ti", "Ti", "Ti", "Ti", "Ti"], "cartesian_positions_angstrom": [[3.491, 3.061, -12.889], [-0.335, 4.166, -12.904], [2.084, 5.496, -12.893], [-5.5, 7.592, -12.867], [-3.095, 8.954, -12.852], [-1.709, 6.552, -12.877], [-4.096, 5.16, -12.888], [1.073, 1.725, -12.668], [-4.971, 9.491, -10.826], [-0.84, 2.237, -10.926], [-7.41, 8.09, -10.819], [-3.577, 7.072, -10.849], [-2.181, 4.658, -10.862], [0.159, 6.012, -10.859], [3.413, 3.192, -10.115], [1.579, 3.635, -10.921], [2.059, 5.533, -10.64], [-4.096, 5.157, -10.651], [-5.492, 7.576, -10.674], [-1.23, 8.429, -10.848], [-3.121, 8.997, -10.088], [-0.224, 3.971, -10.087], [-1.694, 6.514, -10.054], [1.565, 2.778, -7.502], [-3.19, 9.182, -8.11], [-1.591, 8.282, -7.464], [-0.029, 3.714, -8.126], [-1.611, 6.456, -8.116], [-3.159, 11.022, -7.48], [1.552, 0.961, -8.289], [3.211, 3.594, -8.131], [-0.016, 5.543, -7.473], [-4.813, 8.31, -7.48], [-1.588, 2.714, -7.514], [-4.786, 6.464, -7.966], [-3.188, 5.514, -7.448], [-3.181, 3.664, -7.99], [-4.796, 8.31, -5.499], [-3.184, 5.522, -5.458], [-1.6, 8.287, -5.478], [-1.581, 2.735, -5.504], [-0.004, 5.518, -5.485], [0.014, 0.001, -5.515], [1.591, 2.76, -5.529], [-6.383, 9.215, -4.881], [-4.783, 6.452, -4.89], [-3.19, 9.206, -4.885], [-3.18, 3.67, -4.894], [-1.591, 6.445, -4.88], [3.19, 3.667, -4.894], [-0.004, 3.679, -4.894], [-6.377, 9.204, -2.917], [-4.783, 6.443, -2.917], [-3.188, 9.204, -2.917], [-3.188, 3.682, -2.917], [-1.594, 6.443, -2.917], [3.188, 3.682, -2.917], [0.0, 3.682, -2.917], [-4.783, 8.284, -2.277], [-3.188, 5.522, -2.277], [-1.594, 8.284, -2.277], [-1.594, 2.761, -2.277], [0.0, 5.522, -2.277], [0.0, 0.0, -2.277], [1.594, 2.761, -2.277], [-4.783, 8.284, -0.32], [-3.188, 5.522, -0.32], [-1.594, 8.284, -0.32], [-1.594, 2.761, -0.32], [0.0, 5.522, -0.32], [0.0, 0.0, -0.32], [1.594, 2.761, -0.32], [-6.377, 9.204, 0.32], [-4.783, 6.443, 0.32], [-3.188, 9.204, 0.32], [-3.188, 3.682, 0.32], [-1.594, 6.443, 0.32], [3.188, 3.682, 0.32], [0.0, 3.682, 0.32], [-6.377, 9.204, 2.277], [-4.783, 6.443, 2.277], [-3.188, 9.204, 2.277], [-3.188, 3.682, 2.277], [-1.594, 6.443, 2.277], [3.188, 3.682, 2.277], [0.0, 3.682, 2.277], [-4.783, 8.284, 2.917], [-3.188, 5.522, 2.917], [-1.594, 8.284, 2.917], [-1.594, 2.761, 2.917], [0.0, 5.522, 2.917], [0.0, 0.0, 2.917], [1.594, 2.761, 2.917], [-4.783, 8.289, 4.853], [-3.185, 5.52, 4.857], [-1.592, 8.284, 4.853], [-1.593, 2.764, 4.861], [0.004, 5.52, 4.861], [-0.003, 0.008, 4.857], [1.593, 2.769, 4.861], [-6.378, 9.211, 5.51], [-4.78, 6.445, 5.502], [-3.187, 9.209, 5.502], [-3.187, 3.68, 5.526], [-1.591, 6.442, 5.51], [3.186, 3.687, 5.526], [-0.003, 3.682, 5.533], [-3.184, 9.213, 7.427], [-4.776, 6.448, 7.426], [1.59, 0.936, 7.439], [-1.586, 6.438, 7.439], [-3.183, 3.674, 7.464], [3.182, 3.696, 7.465], [-0.012, 3.678, 7.474], [-4.782, 8.292, 8.078], [-1.59, 8.286, 8.078], [-7.97, 8.289, 8.097], [-3.187, 5.527, 8.095], [-0.001, 5.522, 8.131], [1.59, 2.766, 8.132], [-1.601, 2.761, 8.166], [-4.776, 8.313, 9.987], [-7.953, 8.28, 10.014], [-1.569, 8.28, 9.988], [-3.186, 5.546, 10.011], [0.012, 5.522, 10.058], [1.596, 2.776, 10.059], [-1.614, 2.754, 10.122], [-3.178, 9.2, 10.669], [-4.784, 6.458, 10.67], [-6.366, 9.188, 10.709], [-1.605, 6.464, 10.705], [-0.006, 3.681, 10.758], [3.207, 3.656, 10.746], [-3.205, 3.716, 10.746], [-2.983, 8.627, 12.584], [3.449, 3.034, 12.663], [-5.187, 6.927, 12.581], [-3.624, 4.249, 12.659], [-1.489, 6.076, 12.678], [1.322, 1.212, 12.68], [-0.049, 3.661, 12.771], [-0.97, 7.937, 14.234], [-7.19, 7.616, 14.231], [-3.384, 6.547, 14.232], [-4.779, 9.011, 14.24], [-1.962, 4.131, 14.474], [-0.601, 1.771, 14.477], [0.436, 5.517, 14.49], [1.798, 3.154, 14.496], [3.737, 2.537, 16.236], [2.313, 5.024, 16.329], [-3.912, 4.739, 16.237], [-5.275, 7.08, 16.176], [1.346, 1.147, 16.214], [-0.083, 3.643, 16.312], [-1.527, 6.128, 16.209], [-2.887, 8.47, 16.171], [-4.767, 8.974, 18.066], [1.816, 3.099, 18.047], [0.4, 5.552, 18.047], [-0.994, 7.961, 18.07], [-7.156, 7.594, 18.073], [-0.568, 1.722, 18.05], [-1.984, 4.176, 18.049], [-3.382, 6.583, 18.07], [3.693, 2.599, 19.884], [2.304, 5.013, 19.858], [-3.874, 4.664, 19.873], [-5.269, 7.085, 19.881], [1.311, 1.216, 19.88], [-0.084, 3.635, 19.86], [-1.482, 6.054, 19.875], [-2.885, 8.473, 19.885], [-4.768, 8.977, 21.723], [1.809, 3.11, 21.711], [0.412, 5.532, 21.702], [-0.984, 7.95, 21.703], [-7.162, 7.605, 21.704], [-0.585, 1.737, 21.693], [-1.98, 4.153, 21.692], [-3.374, 6.565, 21.69], [3.704, 2.585, 23.541], [2.31, 5.021, 23.514], [-3.871, 4.681, 23.541], [-5.254, 7.082, 23.549], [1.312, 1.204, 23.544], [-0.099, 3.632, 23.518], [-1.495, 6.055, 23.541], [-2.883, 8.453, 23.546]]}, "structure_relaxed_in_r2scan": {"lattice_angstrom": [[4.783, 2.761, 0.0], [-7.971, 8.284, 0.0], [2.103, -1.006, 38.274]], "species": ["Ir", "Ir", "Ir", "Ir", "Ir", "Ir", "Ir", "Ir", "Ti", "Ti", "Ti", "Ti", "Ti", "Ti", "N", "Ti", "N", "N", "N", "Ti", "N", "N", "N", "N", "Ga", "N", "Ga", "Ga", "N", "Ga", "Ga", "N", "N", "N", "Ga", "N", "Ga", "Ga", "Ga", "Ga", "Ga", "Ga", "Ga", "Ga", "N", "N", "N", "N", "N", "N", "N", "Ga", "Ga", "Ga", "Ga", "Ga", "Ga", "Ga", "N", "N", "N", "N", "N", "N", "N", "Ga", "Ga", "Ga", "Ga", "Ga", "Ga", "Ga", "N", "N", "N", "N", "N", "N", "N", "Ga", "Ga", "Ga", "Ga", "Ga", "Ga", "Ga", "N", "N", "N", "N", "N", "N", "N", "Ga", "Ga", "Ga", "Ga", "Ga", "Ga", "Ga", "N", "N", "N", "N", "N", "N", "N", "Ga", "Ga", "Ga", "Ga", "Ga", "Ga", "Ga", "N", "N", "N", "N", "N", "N", "N", "Ga", "Ga", "Ga", "Ga", "Ga", "Ga", "Ga", "N", "N", "N", "N", "N", "N", "N", "Ti", "Ti", "Ti", "Ti", "Ti", "Ti", "Ti", "Ir", "Ir", "Ir", "Ir", "Ir", "Ir", "Ir", "Ir", "Ti", "Ti", "Ti", "Ti", "Ti", "Ti", "Ti", "Ti", "Ir", "Ir", "Ir", "Ir", "Ir", "Ir", "Ir", "Ir", "Ti", "Ti", "Ti", "Ti", "Ti", "Ti", "Ti", "Ti", "Ir", "Ir", "Ir", "Ir", "Ir", "Ir", "Ir", "Ir", "Ti", "Ti", "Ti", "Ti", "Ti", "Ti", "Ti", "Ti"], "cartesian_positions_angstrom": [[3.531, 3.041, -12.955], [-0.305, 4.157, -12.985], [2.115, 5.495, -13.082], [-5.484, 7.623, -12.884], [-3.072, 8.962, -12.822], [-1.68, 6.556, -12.887], [-4.073, 5.183, -12.962], [1.1, 1.726, -12.685], [-4.941, 9.51, -10.835], [-0.795, 2.221, -10.956], [-7.397, 8.096, -10.826], [-3.556, 7.066, -10.797], [-2.146, 4.64, -10.849], [0.201, 6.003, -10.86], [3.408, 3.235, -10.066], [1.612, 3.616, -10.96], [2.114, 5.493, -11.0], [-4.058, 5.142, -10.82], [-5.485, 7.614, -10.755], [-1.192, 8.433, -10.816], [-3.099, 9.015, -10.066], [-0.16, 3.916, -10.048], [-1.651, 6.501, -10.028], [1.575, 2.775, -7.48], [-3.173, 9.177, -8.071], [-1.577, 8.289, -7.436], [-0.026, 3.717, -8.087], [-1.602, 6.449, -8.066], [-3.16, 11.027, -7.458], [1.574, 0.952, -8.246], [3.211, 3.62, -8.097], [-0.002, 5.54, -7.436], [-4.803, 8.309, -7.469], [-1.598, 2.726, -7.498], [-4.758, 6.456, -8.139], [-3.186, 5.525, -7.417], [-3.195, 3.707, -8.189], [-4.795, 8.29, -5.521], [-3.192, 5.52, -5.492], [-1.589, 8.287, -5.494], [-1.602, 2.751, -5.532], [0.003, 5.526, -5.499], [0.011, -0.001, -5.511], [1.588, 2.758, -5.525], [-6.38, 9.21, -4.86], [-4.784, 6.452, -4.855], [-3.192, 9.203, -4.864], [-3.183, 3.676, -4.857], [-1.593, 6.444, -4.854], [3.187, 3.675, -4.872], [-0.008, 3.676, -4.871], [-6.377, 9.204, -2.917], [-4.783, 6.443, -2.917], [-3.188, 9.204, -2.917], [-3.188, 3.682, -2.917], [-1.594, 6.443, -2.917], [3.188, 3.682, -2.917], [0.0, 3.682, -2.917], [-4.783, 8.284, -2.277], [-3.188, 5.522, -2.277], [-1.594, 8.284, -2.277], [-1.594, 2.761, -2.277], [0.0, 5.522, -2.277], [0.0, 0.0, -2.277], [1.594, 2.761, -2.277], [-4.783, 8.284, -0.32], [-3.188, 5.522, -0.32], [-1.594, 8.284, -0.32], [-1.594, 2.761, -0.32], [0.0, 5.522, -0.32], [0.0, 0.0, -0.32], [1.594, 2.761, -0.32], [-6.377, 9.204, 0.32], [-4.783, 6.443, 0.32], [-3.188, 9.204, 0.32], [-3.188, 3.682, 0.32], [-1.594, 6.443, 0.32], [3.188, 3.682, 0.32], [0.0, 3.682, 0.32], [-6.377, 9.204, 2.277], [-4.783, 6.443, 2.277], [-3.188, 9.204, 2.277], [-3.188, 3.682, 2.277], [-1.594, 6.443, 2.277], [3.188, 3.682, 2.277], [0.0, 3.682, 2.277], [-4.783, 8.284, 2.917], [-3.188, 5.522, 2.917], [-1.594, 8.284, 2.917], [-1.594, 2.761, 2.917], [0.0, 5.522, 2.917], [0.0, 0.0, 2.917], [1.594, 2.761, 2.917], [-4.786, 8.286, 4.86], [-3.187, 5.516, 4.865], [-1.595, 8.28, 4.86], [-1.596, 2.76, 4.868], [0.001, 5.516, 4.868], [-0.005, 0.004, 4.865], [1.59, 2.766, 4.868], [-6.38, 9.208, 5.504], [-4.782, 6.442, 5.494], [-3.189, 9.205, 5.494], [-3.19, 3.676, 5.519], [-1.593, 6.438, 5.504], [3.183, 3.684, 5.519], [-0.006, 3.678, 5.525], [-3.19, 9.206, 7.434], [-4.782, 6.441, 7.434], [1.586, 0.932, 7.449], [-1.589, 6.43, 7.449], [-3.186, 3.667, 7.473], [3.177, 3.691, 7.473], [-0.015, 3.673, 7.482], [-4.787, 8.286, 8.06], [-1.595, 8.279, 8.061], [-7.975, 8.282, 8.08], [-3.192, 5.519, 8.079], [-0.002, 5.515, 8.119], [1.587, 2.764, 8.12], [-1.602, 2.757, 8.154], [-4.787, 8.305, 9.994], [-7.967, 8.272, 10.019], [-1.579, 8.268, 9.995], [-3.197, 5.53, 10.019], [0.009, 5.504, 10.077], [1.584, 2.78, 10.077], [-1.616, 2.75, 10.141], [-3.185, 9.188, 10.636], [-4.796, 6.454, 10.638], [-6.38, 9.191, 10.665], [-1.609, 6.445, 10.665], [-0.015, 3.673, 10.764], [3.199, 3.652, 10.732], [-3.211, 3.705, 10.732], [-2.996, 8.699, 12.572], [3.458, 3.078, 12.671], [-5.123, 6.873, 12.571], [-3.583, 4.221, 12.672], [-1.519, 6.134, 12.643], [1.373, 1.152, 12.641], [-0.048, 3.657, 12.82], [-0.964, 7.938, 14.222], [-7.161, 7.618, 14.23], [-3.367, 6.56, 14.238], [-4.766, 9.011, 14.235], [-1.958, 4.149, 14.457], [-0.572, 1.761, 14.456], [0.428, 5.525, 14.444], [1.811, 3.142, 14.445], [3.753, 2.527, 16.272], [2.31, 5.02, 16.294], [-3.918, 4.749, 16.276], [-5.264, 7.091, 16.222], [1.372, 1.148, 16.242], [-0.065, 3.646, 16.338], [-1.514, 6.139, 16.24], [-2.864, 8.48, 16.22], [-4.76, 8.991, 18.154], [1.826, 3.117, 18.069], [0.42, 5.548, 18.074], [-0.98, 7.959, 18.155], [-7.148, 7.612, 18.139], [-0.569, 1.734, 18.041], [-1.975, 4.167, 18.047], [-3.37, 6.584, 18.129], [3.691, 2.664, 19.941], [2.334, 5.022, 19.908], [-3.832, 4.643, 19.912], [-5.267, 7.098, 19.931], [1.277, 1.274, 19.943], [-0.084, 3.622, 19.954], [-1.451, 6.012, 19.907], [-2.869, 8.48, 19.935], [-4.76, 8.99, 21.717], [1.819, 3.126, 21.795], [0.417, 5.551, 21.761], [-0.969, 7.957, 21.731], [-7.156, 7.619, 21.731], [-0.578, 1.744, 21.864], [-1.979, 4.172, 21.787], [-3.361, 6.574, 21.683], [3.72, 2.533, 23.609], [2.278, 5.054, 23.6], [-3.893, 4.73, 23.648], [-5.234, 7.081, 23.582], [1.369, 1.179, 23.592], [-0.084, 3.685, 23.59], [-1.495, 6.112, 23.638], [-2.86, 8.448, 23.57]]}}, {"contact_face": "(101)", "contact_strains_percent": [5.3, -5.6], "area_angstrom2": 26.4, "formula": "Ga24Ir11N28Ti14", "electron_barrier_eV": 1.0, "hole_barrier_eV": 2.15, "interface_energy_J_per_m2": 0.29, "rough_electron_barrier_at_the_opposite_face_eV": 0.51, "depth_of_the_deepest_atom_whose_bonding_differs_from_the_bulks_angstrom": 5.2, "k_mesh": [6, 6, 1], "largest_force_eV_per_angstrom": 0.109, "relaxation_settled": true, "thickest_mixed_layer_angstrom": 1.0, "contact_atoms": 25, "contact_atoms_over_3.6_angstrom_from_the_semiconductors": 12, "structure_from_the_learned_potential": {"lattice_angstrom": [[4.783, 2.761, 0.0], [-4.783, 2.761, 0.0], [-2.001, 0.092, 36.731]], "species": ["Ti", "Ti", "Ir", "Ir", "Ir", "Ir", "Ti", "Ti", "N", "N", "Ti", "Ti", "N", "N", "Ga", "N", "Ga", "Ga", "Ga", "Ga", "Ga", "N", "N", "N", "Ga", "Ga", "Ga", "N", "N", "N", "Ga", "Ga", "Ga", "N", "N", "N", "Ga", "Ga", "Ga", "N", "N", "N", "Ga", "Ga", "Ga", "N", "N", "N", "Ga", "Ga", "Ga", "N", "N", "N", "Ga", "Ga", "Ga", "N", "N", "N", "Ti", "Ti", "Ir", "N", "N", "Ti", "Ti", "Ir", "Ir", "Ti", "Ti", "Ir", "Ir", "Ti", "Ti", "Ir", "Ir"], "cartesian_positions_angstrom": [[-0.558, 3.259, -15.033], [1.862, 1.824, -14.997], [-2.921, 1.795, -14.885], [-0.574, 0.414, -14.844], [0.444, 2.295, -12.974], [-1.97, 3.582, -12.714], [0.654, 5.072, -12.598], [3.004, 3.541, -12.278], [1.146, 3.481, -11.374], [-0.255, 0.202, -10.825], [-0.756, 3.823, -10.55], [1.116, 1.706, -10.502], [-0.357, 2.349, -9.183], [2.602, 1.819, -9.205], [-0.828, 0.478, -8.849], [-4.351, 2.501, -7.597], [-2.445, 3.263, -7.781], [0.644, 3.236, -7.73], [-1.584, 2.78, -5.516], [0.033, -0.019, -5.58], [1.582, 2.74, -5.516], [-3.207, 3.678, -4.856], [3.208, 3.668, -4.949], [-0.008, 3.698, -4.853], [-3.188, 3.682, -2.917], [3.188, 3.682, -2.917], [0.0, 3.682, -2.917], [-1.594, 2.761, -2.277], [0.0, 0.0, -2.277], [1.594, 2.761, -2.277], [-1.594, 2.761, -0.32], [0.0, 0.0, -0.32], [1.594, 2.761, -0.32], [-3.188, 3.682, 0.32], [3.188, 3.682, 0.32], [0.0, 3.682, 0.32], [-3.188, 3.682, 2.277], [3.188, 3.682, 2.277], [0.0, 3.682, 2.277], [-1.594, 2.761, 2.917], [0.0, 0.0, 2.917], [1.594, 2.761, 2.917], [-1.594, 2.762, 4.866], [-0.001, 0.004, 4.867], [1.597, 2.766, 4.864], [-3.187, 3.686, 5.505], [3.188, 3.684, 5.518], [0.0, 3.683, 5.507], [0.001, 3.679, 7.448], [1.597, 0.931, 7.446], [-1.598, 0.924, 7.468], [-4.772, 2.761, 8.086], [-1.602, 2.772, 8.102], [1.588, 2.762, 8.116], [0.033, 5.496, 10.012], [1.583, 2.779, 10.065], [-1.59, 2.786, 10.045], [-1.563, 0.915, 10.622], [-0.001, 3.69, 10.694], [1.568, 0.94, 10.752], [-1.156, 1.056, 12.544], [1.88, 1.086, 12.739], [-0.494, 3.41, 12.747], [2.081, 2.955, 13.304], [-4.512, 2.818, 13.596], [1.115, 3.969, 14.754], [3.414, 2.411, 14.925], [-1.381, 2.491, 15.174], [0.982, 1.162, 15.33], [-0.18, 1.932, 17.373], [-2.533, 3.281, 17.339], [2.216, 3.269, 17.164], [-0.177, 4.613, 17.224], [3.573, 2.858, 19.536], [1.193, 4.249, 19.532], [1.246, 1.577, 19.529], [-1.143, 2.95, 19.577]]}, "structure_relaxed_in_r2scan": {"lattice_angstrom": [[4.783, 2.761, 0.0], [-4.783, 2.761, 0.0], [-1.949, 0.143, 36.679]], "species": ["Ti", "Ti", "Ir", "Ir", "Ir", "Ir", "Ti", "Ti", "N", "N", "Ti", "Ti", "N", "N", "Ga", "N", "Ga", "Ga", "Ga", "Ga", "Ga", "N", "N", "N", "Ga", "Ga", "Ga", "N", "N", "N", "Ga", "Ga", "Ga", "N", "N", "N", "Ga", "Ga", "Ga", "N", "N", "N", "Ga", "Ga", "Ga", "N", "N", "N", "Ga", "Ga", "Ga", "N", "N", "N", "Ga", "Ga", "Ga", "N", "N", "N", "Ti", "Ti", "Ir", "N", "N", "Ti", "Ti", "Ir", "Ir", "Ti", "Ti", "Ir", "Ir", "Ti", "Ti", "Ir", "Ir"], "cartesian_positions_angstrom": [[-0.543, 3.242, -14.986], [1.852, 1.831, -14.97], [-2.915, 1.818, -14.892], [-0.584, 0.407, -14.836], [0.428, 2.238, -12.934], [-1.942, 3.588, -12.725], [0.66, 5.078, -12.566], [2.984, 3.529, -12.264], [1.14, 3.454, -11.393], [-0.248, 0.209, -10.792], [-0.728, 3.812, -10.544], [1.128, 1.695, -10.474], [-0.32, 2.367, -9.153], [2.604, 1.78, -9.182], [-0.842, 0.484, -8.866], [-4.348, 2.506, -7.589], [-2.463, 3.24, -7.78], [0.66, 3.27, -7.739], [-1.584, 2.78, -5.524], [0.042, -0.019, -5.577], [1.586, 2.744, -5.523], [-3.199, 3.681, -4.848], [3.212, 3.67, -4.944], [-0.004, 3.697, -4.848], [-3.188, 3.682, -2.917], [3.188, 3.682, -2.917], [0.0, 3.682, -2.917], [-1.594, 2.761, -2.277], [0.0, 0.0, -2.277], [1.594, 2.761, -2.277], [-1.594, 2.761, -0.32], [0.0, 0.0, -0.32], [1.594, 2.761, -0.32], [-3.188, 3.682, 0.32], [3.188, 3.682, 0.32], [0.0, 3.682, 0.32], [-3.188, 3.682, 2.277], [3.188, 3.682, 2.277], [0.0, 3.682, 2.277], [-1.594, 2.761, 2.917], [0.0, 0.0, 2.917], [1.594, 2.761, 2.917], [-1.597, 2.761, 4.872], [-0.004, 0.001, 4.873], [1.592, 2.764, 4.869], [-3.192, 3.685, 5.502], [3.184, 3.682, 5.512], [-0.003, 3.682, 5.507], [-0.006, 3.678, 7.46], [1.59, 0.929, 7.453], [-1.605, 0.923, 7.469], [-4.782, 2.763, 8.083], [-1.61, 2.767, 8.093], [1.585, 2.761, 8.114], [0.013, 5.504, 10.025], [1.58, 2.776, 10.081], [-1.598, 2.776, 10.056], [-1.572, 0.918, 10.649], [-0.014, 3.692, 10.682], [1.567, 0.93, 10.741], [-1.166, 1.046, 12.595], [1.887, 1.074, 12.725], [-0.534, 3.439, 12.722], [2.05, 2.944, 13.264], [-4.516, 2.816, 13.614], [1.186, 4.001, 14.716], [3.412, 2.324, 14.947], [-1.373, 2.467, 15.18], [0.99, 1.168, 15.318], [-0.192, 1.855, 17.403], [-2.538, 3.232, 17.346], [2.197, 3.204, 17.14], [-0.171, 4.572, 17.172], [3.588, 2.907, 19.517], [1.237, 4.301, 19.479], [1.299, 1.641, 19.544], [-1.061, 3.069, 19.579]]}}], "notes_on_the_results": {"notes": ["in cells 1 and 2 the two interfaces together hold much more N than the semiconductor's formula gives, as the search could add and remove atoms; a real contact with less N to draw on could have another barrier", "at electron barriers under 0.29 eV the Fermi level is inside r²SCAN's own conduction band, whose electrons may hold the barrier up", "a negative interface energy may mean that the two crystals gain by reacting, or may come from where a free chemical potential was put in its range. The barrier is that of the arrangements found, and another search could give a different one", "the search could add or remove atoms at the chemical potentials given, as if from a reservoir, and the interface energy includes what that gained; had the two crystals been their only source, with pure elements left over, the same cells would give 1.64 J/m², or less if those elements reacted in turn"]}, "run_times": ["structure search with the learned potential PET-MAD, 4 runs (77 to 199 atoms): 494 to 1,473 s each on 16 vCPUs (AMD EPYC).", "r²SCAN relaxation in our DFT code, 2 runs (77 to 190 atoms): 153 to 1,234 s each on 16 vCPUs (AMD EPYC, Intel Xeon).", "r²SCAN single point in our DFT code (190 atoms): 1,461 s on 16 vCPUs (AMD EPYC).", "r²SCAN single point in our DFT code (77 atoms): 69 s on 16 vCPUs (AMD EPYC)."]}